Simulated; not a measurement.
{"formula": "Ca2NiOsO6", "space_group": "P2_1/c", "property": "relaxed structure and formation energy", "method": {"name": "r²SCAN+U (U = 2.4 eV on Ni)", "program": "dft", "known_error": "On oxides and halides with a U in our tests, it missed measured formation enthalpies by 0.03 eV per atom and volumes by 1% on average. Its competing phases and elements may have used any of our builds. Put on one zero, their energies agreed within 0.13 meV per atom in nine of ten, but about one magnetic run in fifty ended in another state."}, "notes": ["A learned potential took the relaxation's first steps, and DFT finished it. No distortion of lower symmetry was looked for, except any that an order of spins or orbitals brings, so the crystal may be unstable against one.", "The values with spin–orbit coupling rest on a further run, with no atom moved and the spins started along c. All the others leave it out.", "The hull is built from a list of measured and predicted phases of these elements, in the same method. Most of those were relaxed by a learned potential and then loosely by DFT, which in a few left the potential's cell as it was.", "The energies of the metals with a U, and of O₂, F₂ and Cl₂, each have a shift that is fitted to measured formation enthalpies.", "A label such as O1 counts that element's sites, in the structure's order.", "The formation energy is relative to fcc Ca, Ni's fitted energy, hcp Os and O₂'s fitted energy.", "Our list of phases has no other structure of this formula, so none was compared.", "The magnetic orders were compared without spin–orbit coupling, which is strong on Os, and can change which is lowest.", "r²SCAN+U can choose the wrong magnetic order, or give one to a crystal that really has none."], "caution": "Some of these results are doubtful; see the notes after them.", "structure": {"cell": {"a": 5.352, "b": 5.558, "c": 9.274, "beta": 124.7}, "sites": [["Ca", "4e", 0.2327, 0.0592, 0.7483], ["Ni", "2a", 0, 0, 0], ["Os", "2d", 0.5, 0, 0.5], ["O", "4e", 0.1594, 0.194, 0.4508], ["O", "4e", 0.2677, 0.7116, 0.4524], ["O", "4e", 0.3522, 0.0278, 0.2582]], "relaxed_in": "r²SCAN+U (U = 2.4 eV on Ni)", "before_relaxation": {"source": "a calculated one from the Materials Project", "space_group": "P2_1/c", "cell": {"a": 5.408, "b": 5.615, "c": 9.394, "beta": 124.85}, "sites": [["Ca", "4e", 0.2339, 0.0589, 0.7486], ["Ni", "2a", 0, 0, 0], ["Os", "2d", 0.5, 0, 0.5], ["O", "4e", 0.1601, 0.1923, 0.4518], ["O", "4e", 0.2624, 0.7113, 0.4487], ["O", "4e", 0.3543, 0.0305, 0.2586]]}}, "values": {"formation_energy_eV_per_atom": -2.174, "energy_above_hull_meV_per_atom": 0, "band_gap_eV": 0.0, "states_at_fermi_level_per_eV_per_atom": 0.24, "unenhanced_sommerfeld_coefficient_mJ_per_K2_per_mol_of_atoms": 0.57, "density_g_per_cm3": 6.22, "volume_Å3_per_atom": 11.34, "magnetic_order": "ferrimagnetic", "kind_of_order_is_decided_in_this_method": true, "net_moment_μB_per_formula_unit": 0.0, "formation_energy_with_spin_orbit_eV_per_atom": -2.18, "band_gap_with_spin_orbit_eV": 0.0, "states_at_fermi_level_with_spin_orbit_per_eV_per_atom": 0.15, "dimensions_of_bonding": 3, "is_polar": false, "nearest_neighbours_Å": {"Os–O": 1.91, "Ni–O": 2.04, "Ca–O": 2.31}, "neighbours": {"Ca": "8 O at 2.31 to 2.67 Å [1 more O at 3.13 Å]", "Ni": "6 O (2 at 2.04, 2 at 2.07 and 2 at 2.09 Å) [NiO₆ octahedron]", "Os": "6 O (2 at 1.91, 2 at 1.92 and 2 at 1.94 Å) [OsO₆ octahedron]", "O1": "1 Os at 1.94 Å, 1 Ni at 2.07 Å (Os–O–Ni 149°) and 3 Ca (1 at 2.32, 1 at 2.53 and 1 at 2.66 Å)", "O2": "1 Os at 1.92 Å, 1 Ni at 2.09 Å (Os–O–Ni 149°) and 3 Ca (1 at 2.34, 1 at 2.57 and 1 at 2.67 Å)", "O3": "1 Os at 1.91 Å, 1 Ni at 2.04 Å (Os–O–Ni 149°) and 2 Ca at 2.31 and 2.37 Å"}, "shortest_distances_of_other_pairs_Å": {"Ca–Ni": 3.1, "Ca–Os": 3.11, "Ca–Ca": 3.74, "Ni–Os": 3.81}, "lowest_mixture_of_other_formulas": [{"formula": "Ca3OsO6", "space_group": "P2_1/c", "share_of_atoms": 0.5, "formation_energy_eV_per_atom": -2.594, "structure_is_by_analogy": true}, {"formula": "CaOsO4", "space_group": "P2_1/c", "share_of_atoms": 0.3, "formation_energy_eV_per_atom": -2.0, "structure_is_by_analogy": true}, {"formula": "NiO", "space_group": "Fm-3m", "share_of_atoms": 0.2, "formation_energy_eV_per_atom": -1.234, "structure_is_from": "the Materials Project"}], "energy_above_that_mixture_meV_per_atom": -30}, "measured": ["The measured magnetic order is ferrimagnetic, at 5 and 10 K, by x-ray magnetic circular dichroism, on a powder (Morrow et al., Chemistry of Materials, 2016).", "The measured Curie temperature is 175 K (quoted by Morrow et al., Chemistry of Materials, 2016).", "A real order can be non-collinear, or repeat over a longer distance than any of the few arrangements that are calculated.", "Measured: band gap 0.33 eV (polycrystal, transport gap from activated four-probe dc conductivity).", "Measured: saturation moment per atom 0.048 μB (powder, 5 K, SQUID hysteresis loop to 5 T)."], "notes_on_the_results": {"notes": ["The states at the Fermi level are averaged over about 0.1 eV. Its bands overlap so little that this average may be what gives it most of them, so they and the Sommerfeld coefficient are only rough.", "Through its 8 O, Ca shares faces with 1 Ni and 1 Os, edges with 4 Ca, 2 Ni and 2 Os, and corners with 6 Ca, 1 Ni and 1 Os. Through its 6 O, Ni shares faces with 2 Ca, edges with 4 Ca, and corners with 2 Ca and 6 Os. Through its 6 O, Os shares faces with 2 Ca, edges with 4 Ca, and corners with 2 Ca and 6 Ni.", "The relaxed crystal is itself among the listed phases, one from the Materials Project, and the Materials Project or the COD lists a sample in its space group.", "Occupations of the d shells' natural orbitals, out of 1 for each spin, with U = 2.4 eV on Ni: Ni, majority 1.00, 0.99 × 4 and minority 0.99 × 3, 0.16, 0.15.", "The electrons with a U may settle in several states, and this is the lowest that a search found in this cell.", "It has no gap, as the valence and conduction bands overlap, by at least 0.08 eV.", "With spin–orbit coupling it has no gap, as the valence and conduction bands, of both spins together, touch. Without it there is none, as they overlap by at least 0.08 eV.", "The crystal comes out as a metal with its U, which suits insulators: a U favours moments, and an order of charges or orbitals that would open a gap can be missed."]}, "run_times": {"relaxation_and_ground_state": ["r²SCAN+U single point, 5 runs (20 atoms): from 13 s (24 k-points, spin-polarised, light settings) to 33 s (36 k-points, spin-polarised) on 4 vCPUs (AMD EPYC), summing to 1.8 min.", "r²SCAN+U single point, 27 runs (spin-polarised): from 13 s (20 atoms, 144 k-points, light settings) to 2.3 min (40 atoms, 196 k-points) on 16 vCPUs (AMD EPYC), summing to 16 min.", "r²SCAN+U search for the lowest filling of the orbitals, 2 runs (20 atoms, 12 k-points, spin-polarised, light settings): 21 s to 2.2 min each on 4 vCPUs (AMD EPYC).", "r²SCAN+U relaxation, 5 runs (spin-polarised): from 47 s (20 atoms, 200 k-points, 7 steps) to 1.9 min (40 atoms, 96 k-points, 7 steps) on 16 vCPUs (AMD EPYC), summing to 5.6 min.", "r²SCAN+U single point with band energies, 4 runs (20 atoms, 392 k-points, spin-polarised): from 36 s (bands at 19 k-points) to 59 s (bands at 260 k-points) on 16 vCPUs (AMD EPYC), summing to 2.9 min.", "r²SCAN+U single point with density of states (20 atoms, 96 k-points, 768-point k-mesh for the density of states, spin-polarised): 29 s on 16 vCPUs (AMD EPYC).", "r²SCAN+U+SOC single point with density of states (20 atoms, 96 k-points, 768-point k-mesh for the density of states): 7.5 min on 16 vCPUs (AMD EPYC).", "r²SCAN+U+SOC single point with band energies (20 atoms, 96 k-points, bands at 21 k-points): 3.8 min on 16 vCPUs (AMD EPYC).", "Together these used 9.9 vCPU-hours."]}}